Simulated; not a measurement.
{"formula": "Mg2ZnIn", "space_group": "Pmmm", "property": "relaxed structure and formation energy", "method": {"name": "r²SCAN", "program": "dft", "known_error": "On alloys and other crystals with few anions or none in our tests, it missed measured formation enthalpies by 0.05 eV per atom and volumes by 1.5% on average. Its competing phases and elements may have used any of our builds. Put on one zero, their energies agreed within 0.13 meV per atom in nine of ten, but about one magnetic run in fifty ended in another state."}, "notes": ["DFT took every step of the relaxation. No distortion of lower symmetry was looked for, except any that an order of spins or orbitals brings, so the crystal may be unstable against one.", "The hull is built from a list of measured and predicted phases of these elements, in the same method. Most of those were relaxed by a learned potential and then loosely by DFT, which in a few left the potential's cell as it was.", "The states at the Fermi level are averaged over about 0.1 eV.", "The formation energy is relative to hcp Mg, hcp Zn and tetragonal In."], "caution": "Some of these results are doubtful; see the notes after them.", "values": {"formation_energy_eV_per_atom": -0.07, "energy_above_hull_meV_per_atom": 75, "cohesive_energy_eV_per_atom": 1.89, "band_gap_eV": 0.0, "states_at_fermi_level_per_eV_per_atom": 0.34, "unenhanced_sommerfeld_coefficient_mJ_per_K2_per_mol_of_atoms": 0.81, "density_g_per_cm3": 4.72, "volume_Å3_per_atom": 20.11, "magnetic_order": "none", "dimensions_of_bonding": 3, "is_polar": false, "nearest_neighbours_Å": {"Mg–Mg": 2.93, "Mg–Zn": 2.97, "Mg–In": 3.07}, "neighbours": {"Mg": "4 Mg (1 at 2.93, 2 at 3.12 and 1 at 3.32 Å), 4 Zn at 2.97 Å and 4 In at 3.07 Å [cuboctahedron]", "Zn": "8 Mg at 2.97 Å, 2 Zn at 3.12 Å and 2 In at 3.12 Å [cuboctahedron]", "In": "8 Mg at 3.07 Å, 2 In at 3.12 Å and 2 Zn at 3.12 Å [cuboctahedron]"}, "lowest_mixture_of_other_formulas": [{"formula": "Mg2In", "space_group": "P-62m", "share_of_atoms": 0.375, "formation_energy_eV_per_atom": -0.13, "structure_is_from": "the Materials Project"}, {"formula": "MgZn2", "space_group": "P6_3/mmc", "share_of_atoms": 0.375, "formation_energy_eV_per_atom": -0.165, "structure_is_from": "the Materials Project"}, {"formula": "MgIn", "space_group": "P4/mmm", "share_of_atoms": 0.25, "formation_energy_eV_per_atom": -0.136, "structure_is_from": "the Materials Project"}], "energy_above_that_mixture_meV_per_atom": 75, "lower_form_from_a_second_start": {"space_group": "P4/mmm", "cell": {"a": 3.13, "c": 8.218}, "sites": [["Mg", "2g", 0, 0, 0.2181], ["Zn", "1c", 0.5, 0.5, 0], ["In", "1d", 0.5, 0.5, 0.5]]}}, "structure": {"cell": {"a": 3.12, "b": 4.127, "c": 6.249}, "sites": [["Mg", "2q", 0, 0, 0.2342], ["Zn", "1f", 0.5, 0.5, 0], ["In", "1h", 0.5, 0.5, 0.5]], "relaxed_in": "r²SCAN", "before_relaxation": {"source": "a calculated one from the Alexandria database", "space_group": "P2/m", "cell": {"a": 3.235, "b": 3.999, "c": 6.437, "beta": 91.05}, "sites": [["Mg", "2m", 0.4964, 0, 0.2315], ["Zn", "1b", 0, 0.5, 0], ["In", "1f", 0, 0.5, 0.5]]}}, "notes_on_the_results": {"notes": ["The crystal's relaxation began in space group P2/m with 4 atoms in the primitive cell, and ended within 0.03 Å of the higher symmetry of space group Pmmm.", "Started from a learned potential's guess instead, DFT relaxes the crystal into another form, with space group P4/mmm and 20.13 Å³ per atom, which is 20 meV per atom lower.", "Neighbours in that form: Mg has 4 Zn at 2.85 Å, 4 Mg at 3.13 Å and 4 In at 3.20 Å. Zn has 8 Mg at 2.85 Å and 4 Zn at 3.13 Å [cuboctahedron]. In has 4 In at 3.13 Å and 8 Mg at 3.20 Å [cuboctahedron].", "The other values and the later notes are of the crystal, and not of that form.", "Another structure of this formula, one from Alexandria in space group P4/mmm, lies 19 meV per atom below the crystal. That structure has a formation energy of −0.089 eV per atom and 20.1 Å³ per atom, and is listed with 4 atoms in its primitive cell. On its own mesh of k-points, that structure's gap is zero in r²SCAN.", "No lower state came from starting with parallel or opposed spins."]}, "run_times": {"relaxation_and_ground_state": ["The learned potential PET-MAD, first guess at the structure, which DFT may not use (4 atoms): 8 s on 4 vCPUs (AMD EPYC).", "r²SCAN single point, 12 runs: from 5 s (4 atoms, 100 k-points, spin-polarised) to 12 s (8 atoms, 192 k-points, spin-polarised, light settings) on 4 vCPUs, summing to 97 s.", "r²SCAN relaxation, 3 runs (4 atoms): from 9 s (180 k-points, 5 steps) to 41 s (432 k-points, 18 steps) on 4 vCPUs, summing to 76 s.", "r²SCAN relaxation, 2 runs (4 atoms): 20 s (2,640 k-points, 8 steps) and 23 s (2,560 k-points, 6 steps) on 16 vCPUs (Intel Xeon).", "r²SCAN single point with band energies (4 atoms, 560 k-points, bands at 433 k-points): 18 s on 4 vCPUs (Intel Xeon).", "Together these used 25 vCPU-minutes."]}}